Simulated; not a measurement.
{"formula": "Ba12PdAu5", "space_group": "C2/m", "property": "Bader charges", "method": {"name": "r²SCAN+rVV10, with Bader's analysis of the density", "program": "our DFT code", "known_error": "In our tests on over 100 crystals, our DFT code's and VASP's mean charges of an element differed by 0.01 e in the median, and by about 0.3 e at most, in perchlorates, where our DFT code's match a calculation with all the electrons."}, "notes": ["Sites are numbered by element in the order of the structure's list, and are given only where an element's atoms differ by 0.05 e or more.", "A Bader charge is not an oxidation state: in a salt it's usually smaller, and in an alloy it also counts how the atoms share the space.", "Our own script averages the atoms' charges, and gives any maximum of the density on a bond between two like atoms of a non-metal or metalloid to those atoms.", "The values leave out spin–orbit coupling."], "caution": "Some of these results are doubtful; see the notes after them.", "values": {"mean_charges_e": null}, "structure": {"cell": {"a": 8.116, "b": 14.055, "c": 15.21, "beta": 100.22}, "sites": [["Ba", "4i", 0.127, 0, 0.3812], ["Ba", "4i", 0.2853, 0, 0.8832], ["Ba", "8j", 0.1265, 0.3335, 0.3788], ["Ba", "8j", 0.201, 0.1621, 0.1168], ["Pd", "2a", 0, 0, 0], ["Au", "2d", 0, 0.5, 0.5], ["Au", "4g", 0, 0.3333, 0], ["Au", "4h", 0, 0.1676, 0.5]], "relaxed_in": "r²SCAN+rVV10", "starting_structure": "a calculated one from the Alexandria database"}, "ground_state": {"method": "r²SCAN+rVV10", "program": "our DFT code", "energy_above_hull_meV_per_atom": 17, "magnetic_order": "ferromagnetic"}, "notes_on_the_results": {"notes": ["A run for this analysis departs from the ground state's: a moment differs by 1.07 μB. So one of the two isn't converged, or they are in different states. For that reason its figures, which follow, don't count as the crystal's values.", "Bader charges, in e, as each element's mean: Ba +0.81, Pd −1.69 and Au −1.61.", "Where an element's atoms differ, their charges by site are: Ba1 +0.79, Ba2 +0.78, Ba3 +0.86 and Ba4 +0.79.", "The atoms' regions have mean volumes, in Å³, of: Ba 47.6, Pd 43.8 and Au 47.8.", "The remaining notes are on the crystal's structure and ground state.", "DFT often gives a metal weak moments that the real one lacks, so this one's may not be real."]}, "run_times": {"this_property": ["Our DFT code, r²SCAN+rVV10 single point with Bader charges (18 atoms, 135 k-points, spin-polarised): 13 min on 16 vCPUs (AMD EPYC)."]}}